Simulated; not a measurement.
{"material": "amorphous Nb₃₇La₃₆Hf₂₇ oxide", "nominal_atomic_percent": {"Hf": 8.99, "La": 11.98, "Nb": 12.31, "O": 66.72}, "how_its_cells_were_made": "The learned potential PET-MAD-S 1.6 cooled 6 melts of about 99 atoms (starting temperature 4200 to 4500 K) at 92 to 99 K/ps, with its pressure corrected to DFT's, to 45% of their starting temperature, and then to 300 K in a few ps. VASP, in r²SCAN+rVV10 without spin, then relaxed each glass's atoms and volume at 0 K. Springs kept the hot anions from pairing. So fast a quench leaves more disorder than a real glass has, and the composition may really crystallise or unmix.", "cell": "Number 6 of 6. One cell's values scatter about the glass's.", "atoms_in_the_cell": {"Hf": 9, "La": 12, "Nb": 12, "O": 66}, "structure": {"method": "A learned potential's quench, last relaxed in r²SCAN+rVV10 by our DFT code.", "cubic_cell_side_angstrom": 11.234, "positions_angstrom": {"Hf": [[4.25, 4.81, 10.65], [4.8, 7.83, 10.96], [3.0, 7.52, 6.78], [1.42, 6.77, 0.9], [8.51, 1.46, 6.41], [7.61, 9.06, 1.91], [10.63, 7.96, 3.34], [2.62, 10.95, 6.29], [2.6, 10.15, 0.83]], "La": [[3.7, 3.78, 6.76], [6.29, 0.47, 3.67], [6.47, 7.4, 4.94], [11.12, 0.7, 3.34], [0.9, 5.03, 8.89], [2.74, 1.77, 9.58], [8.9, 6.49, 11.05], [9.47, 5.56, 5.86], [7.12, 3.12, 9.11], [6.76, 4.8, 2.04], [10.61, 0.97, 9.2], [7.31, 10.57, 10.24]], "Nb": [[10.57, 8.14, 7.89], [1.84, 9.56, 9.17], [5.08, 2.0, 0.65], [1.62, 5.51, 3.98], [0.45, 2.72, 6.05], [6.39, 6.68, 8.3], [8.99, 9.73, 5.17], [3.13, 8.55, 3.49], [5.59, 0.23, 7.05], [6.65, 3.74, 5.57], [10.43, 3.5, 0.33], [10.61, 9.58, 0.41]], "O": [[8.76, 8.84, 0.06], [11.15, 5.34, 11.2], [5.11, 6.13, 0.76], [3.47, 9.32, 10.28], [1.42, 7.63, 3.04], [7.4, 5.48, 9.38], [3.87, 0.49, 0.67], [5.97, 4.79, 7.07], [9.03, 7.77, 4.58], [11.03, 4.32, 6.91], [10.83, 9.6, 4.56], [8.84, 4.47, 1.06], [0.64, 2.91, 10.23], [3.17, 8.12, 1.31], [5.78, 2.37, 2.31], [3.51, 3.08, 0.32], [7.69, 7.0, 6.94], [3.12, 10.28, 2.88], [6.06, 1.33, 10.42], [5.98, 3.76, 0.03], [10.48, 1.49, 6.91], [7.35, 5.17, 4.49], [4.99, 7.39, 6.81], [11.13, 7.34, 6.35], [5.01, 3.45, 4.82], [1.48, 1.04, 5.27], [7.48, 2.22, 4.71], [1.12, 8.6, 11.03], [4.88, 8.06, 3.46], [3.76, 1.01, 7.43], [1.34, 11.01, 7.93], [7.33, 9.47, 3.98], [2.52, 9.07, 5.28], [9.98, 6.66, 8.79], [9.27, 2.8, 10.26], [9.23, 0.32, 4.69], [10.88, 2.36, 1.66], [10.72, 7.49, 1.32], [4.68, 6.42, 9.37], [8.34, 3.49, 6.8], [4.6, 10.86, 5.49], [9.82, 11.16, 11.17], [5.73, 10.47, 8.51], [1.56, 11.08, 10.48], [9.31, 9.4, 6.99], [2.95, 6.58, 4.84], [0.7, 10.33, 1.67], [1.85, 3.94, 4.97], [10.86, 9.54, 9.32], [6.03, 9.02, 0.61], [2.48, 5.86, 10.7], [7.14, 11.04, 1.68], [6.22, 2.04, 7.03], [7.27, 10.97, 6.09], [1.72, 2.83, 7.7], [9.61, 9.53, 2.31], [4.25, 3.58, 9.05], [3.17, 9.38, 7.72], [2.02, 5.23, 2.22], [6.61, 8.09, 9.5], [10.6, 2.81, 4.59], [1.31, 7.85, 8.35], [11.0, 5.92, 3.97], [8.32, 0.94, 8.42], [2.58, 5.71, 7.43], [7.65, 7.02, 2.0]]}}, "density": {"method": "The volume that VASP's r²SCAN+rVV10 gave after the learned potential's quench.", "known_error": "It was 4% from the measured density (root mean square) in 45 oxide glasses and dense films.", "g_per_cm3": 6.38}, "thermal_conductivity": {"method": "Calculated by the harmonic theory of Allen and Feldman, in r²SCAN+rVV10 without spin, by our plane-wave PAW DFT code. That relaxed the cell's atoms again at its volume, to 0.003 eV/Å, and found its force constants by perturbation theory, at 500 eV and Γ. They were interpolated to 4×4×4 wavevectors, with the long-ranged forces of the Born charges. A mode's diffusivity sums its couplings to the others by the heat flux, and we gave that sum's delta function a Gaussian's standard deviation of 1 meV, which is four spacings of the lower half of the modes. The modes have Bose–Einstein statistics, and the structure is frozen at every temperature. Anharmonicity, the long free paths of sound waves, any electrons' heat and a film's interfaces are left out.", "known_error": "It usually reads low, and it failed its check on films. For about 55 bulk oxide glasses at room temperature, it gave a median 0.8 of the measured value, and 0.65 to 1.1 for eight in ten. About a quarter of those were measured as diffusivities, which we multiplied by our own heat capacities. For 19 oxide and nitride films the median was 0.8 too, but that range was 0.5 to 1.6, and it predicted the changes between one laboratory's films no better than assuming none. In–Zn and In–Ga–Zn oxides read 0.45 to 0.75, and no oxide of Hf or Zr could be checked. Other temperatures are nearly unchecked, and the cold values can be much lower still, as Si₃N₄'s was at 100 K.", "cautions": ["Some of these results are doubtful; see the notes after them."], "at_300_k_w_per_m_k": 0.719, "along_x_y_and_z_at_300_k_w_per_m_k": [0.67, 0.73, 0.755], "by_temperature_w_per_m_k": {"100 K": 0.376, "150 K": 0.503, "200 K": 0.599, "250 K": 0.668, "300 K": 0.719, "400 K": 0.782, "500 K": 0.817, "600 K": 0.838}, "notes_on_the_results": {"cautions": ["In this cell, some interpolated modes away from Γ are imaginary, and are left out."]}}, "dielectric_response": {"method": "Perturbation theory in r²SCAN+rVV10 by our DFT code, on a shifted 2×2×2 mesh, with the ions' part from the harmonic modes at Γ. One soft mode can dominate that part in a cell.", "known_error": "These weren't themselves checked against measurements. In 356 oxide cells both constants were a median 2% above those of a method in VASP, whose static constant erred by about 25% against measured oxides. That one was 1.6 to 1.8 times too high for five of nine films with much La or Zr, and only 0.4 to 0.6 of the four highest measured constants, those of Nb₂O₅, SrTa₂O₆, LaLuO₃ and a bismuth borate.", "electronic_dielectric_constant": 4.32, "static_dielectric_constant": 23.1, "mean_born_charges_e": {"Hf": 4.95, "La": 4.34, "Nb": 5.46, "O": -2.46}}, "run_times": ["r²SCAN+rVV10 relaxation, perturbation theory with a field and Allen–Feldman sums in our DFT code (99 atoms): 783 s on 16 vCPUs (AMD EPYC)."]}